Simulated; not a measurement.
{"series": "Guests making the same hops into vacancies of amorphous Hf₄₁Si₁₁N₄₈, in which only the guest changes", "guest": "Na", "host": "amorphous Hf₄₁Si₁₁N₄₈", "what": "One Na atom on a site of Hf, hopping into a vacancy of that site's element beside it. A real glass needn't diffuse by vacancies, which can close up, above all when it's warm.", "method": "Plane-wave PAW DFT in our DFT code, in neutral cells at the host's own lattice, with a Gaussian smearing of 0.1 eV and no vibrational terms. r²SCAN relaxed the atoms to about 0.025 eV/Å, and ran climbing-image elastic bands to 0.06, at the one k-point (¼, ¼, ¼) and without the program's default test that a top has only one unstable direction. Its energies are single points with a search for lower electronic states, on a shifted 2×2×2 mesh, with a smooth cutoff centred on 510 eV, and are extrapolated to no smearing. PBEsol and RPBE have the same structures, scaled to the host's volume in that functional, with no relaxation or search of their own, so a very low barrier can come out negative. They start from r²SCAN's state, or for a foreign guest from V to Ni afresh, with a moment on it.", "search": "The learned potential PET-MAD-S 1.6 tried 24 random vacancies, each with up to three of its nearest like atoms. 21 stayed open at both ends of a hop with a barrier, and each took its easiest such hop. r²SCAN ran 12 of them for the host's own atom, and these are among those that it confirmed. So they aren't a fair sample of all its sites, and probably favour that atom over a guest. A guest starts from that atom's band. The potential also relaxed three bowed paths for it, and r²SCAN ran the lowest that went another way, if that was about as low. Other neighbours' hops, and the vacancy's way back round the guest, weren't tried.", "definitions": "The substitution energy is that of exchanging a host atom for the guest, with both elements as reservoirs. It and the binding count from any lower state to which the host relaxed once its atom was put back (host_settled_by_eV). A vacancy's formation energy is against its own element too. The binding is positive where the guest makes the vacancy cheaper to form. The barrier is the path's top over its start. The activation over the host's own atom is the guest's barrier, less that atom's on the same hop and less the binding. An element's reference is its crystal, relaxed in each functional: body-centred cubic Na; hexagonal close-packed Hf. A rate is (kT/h) exp(−barrier/kT), with that prefactor assumed, for a guest that is already at the start. It ignores the hop back, and so is no rate of diffusion. Neighbours lie within 0.45 Å of the sum of the two covalent radii. Charges and volumes are Bader's, and are null where the program warned of unstable basins at or beside the guest, and for Be, whose charges proved erratic. Moments are Hirshfeld's, and in a host that is otherwise no magnet a small one on the cell alone may be an artefact. atoms_near lists those within 3.6 Å of the guest, by their x, y and z from it in Å. band is at the one k-point, and gives each image's distance of the guest from its start in Å, and its energy in eV. Of the other bands, an unfinished one was usually stopped as too high, so its top is no saddle, and one to no well ends under 0.05 eV below its top. band's_warnings are the program's own codes. estimated_change_at_a_relaxed_volume_eV comes from the pressures and the bulk modulus, and isn't included in any value.", "lab_check": "This sort of host hasn't been checked. In metallic glasses, changes between guests in the main method's mean activation over the host's own atom missed those in measured activation energies of diffusion by 105% of their size.", "known_errors": "Sites differ, and one guest's barriers in one host scatter by a median 60% of their mean. A missed path leaves a barrier too high. Twice as many bowed paths from another seed moved 48 barriers by a mean of 0.000 eV (0.0% of their mean size). Going from the one k-point to the mesh moved 1309 barriers of voids and vacancies by a mean of 0.05 eV (5% of their mean size), and a 3×3×3 mesh then moved 16 voids' barriers by a mean of 0.02 eV (1% of their mean size). VASP's r²SCAN, on the same structures, differed from 23 barriers by a mean of 0.005 eV (0.5% of their mean size). The test of a top's order left 13 voids' barriers unchanged, 12 of them in metallic glasses. Three more, in trial cells of nitrides, gave no comparison, as the repeat found a lower start. No larger cell was tried.", "the_host": {"cells": "3 periodic cells with no surface, chosen from four or five for a low energy and no strong Bragg peak, though so small a cell can be partly ordered or demixed. Learned potentials quenched them from the melt (NEP89, under 1 GPa, at about 600 K/ps; PET-MAD-S 1.6 at about 300 K/ps), with springs to keep hot anions from pairing. The learned PET-MAD-S 1.6 annealed each briefly and kept whichever of 430 or more local disturbances, swaps of unlike atoms among them, lowered it, and r²SCAN relaxed it to about zero stress. Such a glass can still settle further, and a deposited film can be more porous, less pure or crystalline.", "atoms_in_a_cell": {"Hf": 46, "N": 54, "Si": 12}, "in_r²SCAN_without_spin": {"density_g_cm3": 9.89, "one_cell's_rough_bulk_modulus_GPa": 170, "states_at_the_Fermi_level_per_eV_and_atom": 0.15, "mean_Bader_charges_e": {"Hf": 2.19, "N": -1.85, "Si": -0.09}}}, "over_the_hops": {"on_Hf_sites": {"substitution_energy_eV": {"count": 4, "mean": {"r²SCAN": 2.02, "PBEsol": 2.39, "RPBE": 1.95}, "r²SCAN's_range": [1.36, 2.48], "r²SCAN's_standard_error": 0.25, "methods'_agreement_beyond_0.05_eV": {"on_each_member's_sign": {"agree": 4, "disagree": 0}, "on_each_pair's_order": {"agree": 6, "disagree": 0}}}, "binding_to_the_vacancy_eV": {"count": 4, "mean": {"r²SCAN": -0.31, "PBEsol": -0.26, "RPBE": -0.21}, "r²SCAN's_range": [-1.48, 0.55], "r²SCAN's_standard_error": 0.48, "methods'_agreement_beyond_0.05_eV": {"on_each_member's_sign": {"agree": 4, "disagree": 0}, "on_each_pair's_order": {"agree": 5, "disagree": 1}}}, "barrier_eV": {"count": 2, "mean": {"r²SCAN": 0.35, "PBEsol": 0.32, "RPBE": 0.29}, "r²SCAN's_range": [0.28, 0.43], "r²SCAN's_standard_error": 0.07, "methods'_agreement_beyond_0.05_eV": {"on_each_member's_sign": {"agree": 2, "disagree": 0}, "on_each_pair's_order": {"agree": 1, "disagree": 0}}}, "activation_over_the_host's_own_atom_eV": {"count": 2, "mean": {"r²SCAN": -0.89, "PBEsol": -0.95, "RPBE": -0.8}, "r²SCAN's_range": [-1.08, -0.7], "r²SCAN's_standard_error": 0.19, "methods'_agreement_beyond_0.05_eV": {"on_each_member's_sign": {"agree": 2, "disagree": 0}, "on_each_pair's_order": {"agree": 1, "disagree": 0}}}}}, "hops": [{"hop": 1, "cell": 1, "between_sites_of": "Hf", "no_barrier": "From both sites the guest relaxed to within 1 Å of one place, so it makes no hop between them.", "substitution_energy_eV": {"r²SCAN": 2.48, "PBEsol": 2.97, "RPBE": 2.43}, "binding_to_the_vacancy_eV": {"r²SCAN": 0.42, "PBEsol": 0.57, "RPBE": 0.55}, "barrier_of_the_host's_own_atom_eV": {"r²SCAN": 1.19, "PBEsol": 1.19, "RPBE": 1.15}, "vacancy's_formation_energy_with_no_guest_eV": {"r²SCAN": 2.81, "PBEsol": 3.36, "RPBE": 2.31}, "in_r²SCAN": {"with_no_vacancy": {"distance_from_the_site_Å": 0.2, "neighbours": {"Hf": {"count": 8, "shortest_Å": 2.86, "mean_Å": 3.33}, "N": {"count": 5, "shortest_Å": 2.34, "mean_Å": 2.43}, "Si": {"count": 3, "shortest_Å": 2.63, "mean_Å": 2.86}}, "charge_e": 0.82, "volume_Å³": 6.9, "moment_μB": 0.0}, "at_the_start": {"neighbours": {"Hf": {"count": 8, "shortest_Å": 3.28, "mean_Å": 3.61}, "N": {"count": 6, "shortest_Å": 2.32, "mean_Å": 2.61}, "Si": {"count": 3, "shortest_Å": 2.96, "mean_Å": 3.06}}, "charge_e": 0.86, "volume_Å³": 8.3, "moment_μB": 0.0, "atoms_near": "N 0.84 -2.00 -0.81; N -1.11 0.81 -2.04; N 0.50 -1.03 2.34; N 0.04 2.67 -0.15; N 2.79 -0.12 0.26; N -1.61 1.35 1.88; Si -1.19 2.35 -1.33; Si -2.73 -1.40 0.10; Si 0.14 -3.15 0.28; Hf 2.36 0.07 2.28; Hf -0.59 0.33 3.38; Hf -0.28 2.98 1.87; Hf 2.83 -2.14 -0.15"}}}, {"hop": 2, "cell": 1, "between_sites_of": "Hf", "no_barrier": "From both sites the guest relaxed to within 1 Å of one place, so it makes no hop between them.", "substitution_energy_eV": {"r²SCAN": 1.36, "PBEsol": 1.7, "RPBE": 1.39}, "binding_to_the_vacancy_eV": {"r²SCAN": 0.55, "PBEsol": 0.4, "RPBE": 0.51}, "barrier_of_the_host's_own_atom_eV": {"r²SCAN": 1.35, "PBEsol": 1.35, "RPBE": 1.36}, "vacancy's_formation_energy_with_no_guest_eV": {"r²SCAN": 2.23, "PBEsol": 2.63, "RPBE": 1.91}, "in_r²SCAN": {"with_no_vacancy": {"distance_from_the_site_Å": 0.2, "neighbours": {"Hf": {"count": 9, "shortest_Å": 3.18, "mean_Å": 3.27}, "N": {"count": 4, "shortest_Å": 2.38, "mean_Å": 2.5}, "Si": {"count": 2, "shortest_Å": 3.01, "mean_Å": 3.08}}, "charge_e": 0.82, "volume_Å³": 8.2, "moment_μB": 0.0}, "at_the_start": {"neighbours": {"Hf": {"count": 8, "shortest_Å": 3.12, "mean_Å": 3.3}, "N": {"count": 4, "shortest_Å": 2.52, "mean_Å": 2.59}, "Si": {"count": 2, "shortest_Å": 3.01, "mean_Å": 3.06}}, "charge_e": 0.83, "volume_Å³": 8.7, "moment_μB": 0.0, "atoms_near": "N -2.42 -0.73 0.07; N -1.40 1.16 -1.76; N 2.53 -0.01 0.39; N 1.17 2.14 -1.29; Si 1.23 -1.36 -2.38; Si -1.34 2.31 1.59; Hf 2.38 -2.01 -0.10; Hf 2.17 2.17 0.83; Hf -2.17 -0.69 2.25; Hf -2.95 1.32 -0.26; N -0.33 -1.01 3.08; Hf -2.48 -1.04 -1.99; Hf -0.04 0.82 -3.28; Hf -0.72 3.20 -1.04; Hf 2.82 0.84 -1.94"}}}, {"hop": 3, "cell": 2, "between_sites_of": "Hf", "barrier_eV": {"r²SCAN": 0.28, "PBEsol": 0.25, "RPBE": 0.25}, "end_over_start_eV": {"r²SCAN": -0.37, "PBEsol": -0.39, "RPBE": -0.27}, "substitution_energy_eV": {"r²SCAN": 1.95, "PBEsol": 2.32, "RPBE": 1.81}, "binding_to_the_vacancy_eV": {"r²SCAN": -1.48, "PBEsol": -1.22, "RPBE": -1.38}, "activation_over_the_host's_own_atom_eV": {"r²SCAN": -1.08, "PBEsol": -1.26, "RPBE": -0.91}, "barrier_of_the_host's_own_atom_eV": {"r²SCAN": 2.84, "PBEsol": 2.73, "RPBE": 2.54}, "log10_of_the_hop's_rate_per_s": {"100 °C": {"r²SCAN": 9.1, "PBEsol": 9.6, "RPBE": 9.5, "spread": 0.5}, "400 °C": {"r²SCAN": 11.0, "PBEsol": 11.3, "RPBE": 11.3, "spread": 0.3}}, "in_r²SCAN": {"with_no_vacancy": {"distance_from_the_site_Å": 0.4, "neighbours": {"Hf": {"count": 7, "shortest_Å": 3.17, "mean_Å": 3.36}, "N": {"count": 4, "shortest_Å": 2.23, "mean_Å": 2.44}, "Si": {"count": 2, "shortest_Å": 2.95, "mean_Å": 3.05}}, "charge_e": 0.84, "volume_Å³": 8.0, "moment_μB": 0.0}, "at_the_start": {"neighbours": {"Hf": {"count": 6, "shortest_Å": 3.15, "mean_Å": 3.41}, "N": {"count": 4, "shortest_Å": 2.28, "mean_Å": 2.54}, "Si": {"count": 1, "shortest_Å": 2.94, "mean_Å": 2.94}}, "charge_e": 0.85, "volume_Å³": 9.0, "moment_μB": 0.0, "atoms_near": "N -2.14 0.34 0.72; N 0.66 -2.12 0.87; N 2.34 -0.66 -1.24; N 0.63 1.97 -1.82; Si 1.38 1.70 1.96; Hf 1.41 0.43 -2.79; N -1.86 -2.49 -0.92; Hf -2.95 -1.46 0.48; Hf 2.59 -2.13 0.33; Si 0.29 -0.02 3.38; Hf 1.50 3.07 -0.50; Hf -2.20 0.69 2.60"}, "at_the_top": {"neighbours": {"Hf": {"count": 4, "shortest_Å": 3.1, "mean_Å": 3.32}, "N": {"count": 2, "shortest_Å": 2.16, "mean_Å": 2.26}, "Si": {"count": 1, "shortest_Å": 2.98, "mean_Å": 2.98}}, "charge_e": 0.85, "volume_Å³": 10.2, "moment_μB": 0.0, "atoms_near": "N -1.81 -0.50 1.07; N 1.26 1.15 -1.61; Si 1.93 0.75 2.15; Hf 2.14 2.24 -0.26; Hf 2.01 -0.45 -2.53; N 1.16 -3.02 1.15; Hf -1.72 -0.24 2.96; N 2.93 -1.52 -1.00; Hf -2.41 -2.39 0.76; N 0.63 3.45 0.38; N -2.83 1.70 -1.39"}, "moving_most_across_the_top": "the guest", "at_the_end": {"neighbours": {"Hf": {"count": 6, "shortest_Å": 3.1, "mean_Å": 3.39}, "N": {"count": 5, "shortest_Å": 2.23, "mean_Å": 2.48}, "Si": {"count": 1, "shortest_Å": 3.19, "mean_Å": 3.19}}, "charge_e": 0.85, "volume_Å³": 8.4, "moment_μB": 0.0}, "jump_Å": 2.63, "neighbours_left_behind": 7, "other_atoms_that_moved_over_1_Å": [], "band": [[0.0, 0.0], [0.5, 0.15], [1.1, 0.28], [1.4, 0.22], [2.0, -0.1], [2.5, -0.34], [2.6, -0.38]], "other_bands'_tops_eV": ["0.28"], "moved_with_spin": false, "rise_in_the_cell's_pressure_from_start_to_top_GPa": 0.28, "estimated_change_at_a_relaxed_volume_eV": {"barrier": -0.03}}}, {"hop": 4, "cell": 3, "between_sites_of": "Hf", "barrier_eV": {"r²SCAN": 0.43, "PBEsol": 0.39, "RPBE": 0.33}, "end_over_start_eV": {"r²SCAN": 0.08, "PBEsol": 0.22, "RPBE": 0.03}, "substitution_energy_eV": {"r²SCAN": 2.28, "PBEsol": 2.55, "RPBE": 2.15}, "binding_to_the_vacancy_eV": {"r²SCAN": -0.71, "PBEsol": -0.8, "RPBE": -0.53}, "activation_over_the_host's_own_atom_eV": {"r²SCAN": -0.7, "PBEsol": -0.63, "RPBE": -0.68}, "barrier_of_the_host's_own_atom_eV": {"r²SCAN": 1.84, "PBEsol": 1.82, "RPBE": 1.55}, "vacancy's_formation_energy_with_no_guest_eV": {"r²SCAN": 2.15, "PBEsol": 2.54, "RPBE": 1.77}, "log10_of_the_hop's_rate_per_s": {"100 °C": {"r²SCAN": 7.2, "PBEsol": 7.7, "RPBE": 8.4, "spread": 1.2}, "400 °C": {"r²SCAN": 10.0, "PBEsol": 10.2, "RPBE": 10.7, "spread": 0.7}}, "host_settled_by_eV": {"r²SCAN": 0.12}, "in_r²SCAN": {"with_no_vacancy": {"distance_from_the_site_Å": 0.1, "neighbours": {"Hf": {"count": 10, "shortest_Å": 3.09, "mean_Å": 3.22}, "N": {"count": 6, "shortest_Å": 2.21, "mean_Å": 2.42}}, "charge_e": 0.83, "volume_Å³": 7.0, "moment_μB": 0.0, "cell's_moment_μB": 0.4}, "at_the_start": {"neighbours": {"Hf": {"count": 9, "shortest_Å": 2.94, "mean_Å": 3.3}, "N": {"count": 6, "shortest_Å": 2.28, "mean_Å": 2.49}}, "charge_e": 0.84, "volume_Å³": 7.5, "moment_μB": 0.0, "atoms_near": "N 1.13 -1.74 -0.94; N -2.23 0.84 -0.48; N 0.49 0.97 -2.17; N 2.18 -0.11 1.33; N -0.42 -1.31 2.21; N 0.17 1.99 1.72; N -1.58 -2.29 -0.47; Hf 0.84 0.31 2.81; Hf -1.72 2.34 1.01; Hf 2.15 -0.38 -2.21; Hf 2.45 -1.97 0.55; Hf -1.63 1.09 -2.56; Hf -3.10 -1.02 -0.81; Hf -2.41 -0.92 2.43; Hf -0.05 -3.11 -1.75"}, "at_the_top": {"neighbours": {"Hf": {"count": 7, "shortest_Å": 2.99, "mean_Å": 3.31}, "N": {"count": 3, "shortest_Å": 2.18, "mean_Å": 2.27}, "Si": {"count": 1, "shortest_Å": 3.18, "mean_Å": 3.18}}, "charge_e": 0.83, "volume_Å³": 8.5, "moment_μB": 0.0, "atoms_near": "N -0.93 0.74 1.83; N 1.13 -1.36 1.46; N -0.53 -0.26 -2.26; Hf 1.08 -1.66 -2.24; N -0.03 -2.89 -0.91; Hf 0.72 1.37 -2.63; Hf -0.27 -0.99 2.89; Si 0.57 3.03 -0.77; Hf -2.81 1.04 1.10; N -3.27 -0.42 -0.43; N 2.37 0.12 -2.41; Hf 1.27 -3.18 0.57"}, "moving_most_across_the_top": "the guest", "at_the_end": {"neighbours": {"Hf": {"count": 7, "shortest_Å": 3.03, "mean_Å": 3.33}, "N": {"count": 3, "shortest_Å": 2.2, "mean_Å": 2.34}, "Si": {"count": 1, "shortest_Å": 2.81, "mean_Å": 2.81}}, "charge_e": 0.83, "volume_Å³": 8.1, "moment_μB": 0.0, "cell's_moment_μB": 0.8}, "jump_Å": 2.75, "neighbours_left_behind": 10, "other_atoms_that_moved_over_1_Å": [], "band": [[0.0, 0.0], [0.3, 0.06], [0.8, 0.21], [1.3, 0.37], [1.7, 0.42], [2.1, 0.36], [2.4, 0.24], [2.8, 0.12]], "moved_with_spin": false, "rise_in_the_cell's_pressure_from_start_to_top_GPa": 0.2, "estimated_change_at_a_relaxed_volume_eV": {"barrier": -0.01}}}], "run_times": ["r²SCAN relaxations and elastic bands in our DFT code, for a hop into a vacancy, 3 runs (111 atoms): 30 to 61 s each on one H200.", "searches for lower electronic states, and single points in r²SCAN, PBEsol and RPBE, in our DFT code, 4 runs (111 atoms): 88 to 155 s each on one H200.", "a search for paths on the learned potential PET-MAD-S 1.6, 4 runs (111 atoms): 86 to 493 s each on 4 vCPUs (AMD EPYC, Intel Xeon).", "r²SCAN relaxations and elastic bands in our DFT code, for a hop into a vacancy, 5 runs (111 atoms): 18 to 57 s each on one H100.", "searches for lower electronic states, and single points in r²SCAN, PBEsol and RPBE, in our DFT code, 12 runs (111 to 112 atoms): 36 to 205 s each on one H100.", "r²SCAN relaxations in our DFT code, of a guest on the host's site, 4 runs (112 atoms): 233 to 1,056 s each on 8 vCPUs (AMD EPYC, Intel Xeon).", "r²SCAN relaxation of an element's crystal in our DFT code, 2 runs (1 to 2 atoms): 8 to 15 s each on 8 vCPUs (AMD EPYC).", "PBEsol relaxation of an element's crystal in our DFT code, 2 runs (1 to 2 atoms): 6 to 10 s each on 8 vCPUs (AMD EPYC).", "RPBE relaxation of an element's crystal in our DFT code, 2 runs (1 to 2 atoms): 7 to 11 s each on 8 vCPUs (AMD EPYC)."]}